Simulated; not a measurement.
{"series": "CCC(C)O*, on the clean faces of conductors", "what_changes": "the face", "about": "These values are gathered from the members' own records, and the series may have further members that aren't given here. A pair of members is compared in the methods that have both. The methods disagree on it if two put it in opposite orders, each by more than any stated margin, and it's otherwise too close to tell if one is within that margin. Signs are counted likewise. A percentage is null where the mean size is within the margin. Agreement between methods doesn't show that they're right.", "quantities": [{"quantity": "the energy of 4 CH4(g) + H2O(g) → CCC(C)O* + 9 H2(g), in eV", "methods_and_checks": ["Plane-wave PAW DFT. rev-vdW-DF2 made the structures and vibrations, from starts that learned potentials proposed, and r²SCAN+rVV10, optB88-vdW and RPBE are single points on those structures. optB88-vdW is close kin to rev-vdW-DF2, so their agreement shows little, and RPBE has no dispersion, so it binds large fragments too weakly. A star marks what is adsorbed. Each fragment is alone in its cell on a clean face, where a film that grows is crowded and rough. Energies are electronic, with no zero-point energy unless they say so. Against 9 binding energies of H, O and small molecules on Ru, Rh and Ir, derived from measurements, the mean absolute error was 0.33 eV (29% of the mean size) in rev-vdW-DF2, 0.49 (43%) in r²SCAN+rVV10, 0.33 (29%) in optB88-vdW and 0.29 (25%) in RPBE. In rev-vdW-DF2, all of them were too strong. RPBE's error is mostly that of NH₃ and two alkanes, which it binds too weakly or not at all. In rev-vdW-DF2, 7 differences between them of over 0.2 eV (0.61 on average) were 25% off, and 100% had the right sign. So rev-vdW-DF2 missed our pass mark (0.2 eV and 25%, with differences under 50% off and 85% right in sign). Trends between faces are barely tested. No measured case had a halogen, a precursor or a large ligand, or was on Mo or a compound. No measured case had B, Si, P, a bare cluster or a C–C scission, and the error in an energy of formation grows with each atom."], "members": [{"member": "Mo(110)", "rev-vdW-DF2": 4.36, "r²SCAN+rVV10": 4.85, "optB88-vdW": 4.44, "RPBE": 5.99}, {"member": "Mo(321)", "rev-vdW-DF2": 3.62, "r²SCAN+rVV10": 4.12, "optB88-vdW": 3.74, "RPBE": 5.34}, {"member": "Ru(10-11)", "rev-vdW-DF2": 5.13, "r²SCAN+rVV10": 5.72, "optB88-vdW": 5.27, "RPBE": 6.5}], "agreement": {"margin": 0.05, "all methods but RPBE": {"on_each_member's_sign": {"agree": 3, "disagree": 0}, "on_each_pair's_order": {"agree": 3, "disagree": 0}}, "all methods": {"on_each_member's_sign": {"agree": 3, "disagree": 0}, "on_each_pair's_order": {"agree": 3, "disagree": 0}}, "r²SCAN+rVV10 against rev-vdW-DF2": {"on_each_member's_sign": {"agree": 3, "disagree": 0}, "on_each_pair's_order": {"agree": 3, "disagree": 0}, "mean_difference": 0.527, "mean_absolute_difference_as_percent_of_the_mean_size": 12.1, "mean_absolute_difference_in_changes_between_members_as_percent_of_their_mean_size": 6.6}, "optB88-vdW against rev-vdW-DF2": {"on_each_member's_sign": {"agree": 3, "disagree": 0}, "on_each_pair's_order": {"agree": 3, "disagree": 0}, "mean_difference": 0.113, "mean_absolute_difference_as_percent_of_the_mean_size": 2.6, "mean_absolute_difference_in_changes_between_members_as_percent_of_their_mean_size": 4.0}, "RPBE against rev-vdW-DF2": {"on_each_member's_sign": {"agree": 3, "disagree": 0}, "on_each_pair's_order": {"agree": 3, "disagree": 0}, "mean_difference": 1.57, "mean_absolute_difference_as_percent_of_the_mean_size": 36.0, "mean_absolute_difference_in_changes_between_members_as_percent_of_their_mean_size": 23.2}}}]}